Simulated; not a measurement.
{"formula": "BaCrP2O7", "space_group": "P-1", "property": "surface energy and band edges", "of": {"face": "(0 0 1)", "termination": "BaO, with PO2 at 0.99 Å beneath it as cut"}, "method": {"name": "r²SCAN+U (U = 1 eV on Cr) on a slab, with HSE06 for the band edges that are marked so", "program": "dft", "known_error": "Magnets with a gap are untested, and on ten faces of other crystals ionisation energies were on average 0.8 eV too low in r²SCAN and 0.4 eV off in HSE06, and up to 1.7 and 1.1 too low. No slab in those tests had a U."}, "notes": ["The slab was started in the crystal's magnetic order, and no other was tried at the face.", "The band edges are the crystal's own, and leave out the face's states in the gap.", "The moments are sizes, for each element's outermost atoms, however deep those lie. Each is within a sphere whose radius is about 0.4 of its atom's shortest bond, so a change in that bond at the face changes the value by that alone.", "The cut breaks 25.4 Ba–O (2.68 to 2.99 Å) bonds per nm², for the two new faces together.", "In the slab's middle, the orbitals that have a U started from the crystal's own filling. Near its faces they went on from a thinner slab's, which had started from that too. The free atoms were slightly shaken. The outer ions' other fillings weren't searched, and one may lie lower.", "The slab is bare and stoichiometric. A learned potential (PET-OMat) chose its cut and starting positions, from which r²SCAN+U relaxed it, with its middle held. A reconstruction may have been missed.", "The remaining notes are on the crystal's structure and ground state.", "In our tests on oxides, the gap in r²SCAN with a U missed measured ones by 0.5 eV on average, and was about as often too wide as too narrow.", "r²SCAN+U can choose the wrong magnetic order, or give one to a crystal that really has none."], "caution": "Some of these results are doubtful; see the notes after them.", "values": {"surface_energy_J_per_m2": 0.69, "ionisation_energy_eV": 4.14, "electron_affinity_eV": 1.3, "ionisation_energy_hse06_eV": 5.03, "electron_affinity_hse06_eV": 0.37, "gap_at_face_eV": 2.52, "filled_surface_states_above_valence_top_eV": 0.32, "tensile_surface_stress_averaged_over_directions_N_per_m": -0.3, "outer_atoms_move_out_from_slab_middle_A": {"O": 0.13, "Ba": -0.5}, "moment_within_spheres_of_topmost_atoms_μB": {"Cr": 3.09}, "their_moment_within_spheres_in_the_crystal_μB": {"Cr": 3.13}}, "structure": {"cell": {"a": 5.367, "b": 7.342, "c": 7.6, "alpha": 76.58, "beta": 90.27, "gamma": 86.12}, "sites": [["Ba", "2i", 0.2225, 0.229, 0.4274], ["Cr", "2i", 0.205, 0.3509, 0.8999], ["P", "2i", 0.2763, 0.8231, 0.9021], ["P", "2i", 0.2866, 0.7352, 0.2896], ["O", "2i", 0.0644, 0.6118, 0.3006], ["O", "2i", 0.0682, 0.6868, 0.907], ["O", "2i", 0.2346, -0.0002, 0.759], ["O", "2i", 0.2644, 0.8818, 0.0956], ["O", "2i", 0.2749, 0.8469, 0.4332], ["O", "2i", 0.4673, 0.2806, 0.1014], ["O", "2i", 0.4664, 0.3831, 0.7032]], "relaxed_in": "r²SCAN+U (U = 1 eV on Cr)", "starting_structure": "a measured one from the Crystallography Open Database", "slab": {"atoms": 132, "thickness_A": 22.2, "surface_cell": {"a": 7.34, "b": 10.73, "gamma": 93.9}}}, "ground_state": {"method": "r²SCAN+U", "program": "dft", "energy_above_hull_meV_per_atom": 1, "magnetic_order": "antiferromagnetic"}, "notes_on_the_results": {"notes": ["In HSE06 the crystal and the slab may have their open shells in different states, so its band edges are less sure."]}, "run_times": {"this_property": ["The learned potential PET-OMat, first guess at the structure, which DFT may not use (44 atoms): 12 s on 4 vCPUs (Intel Xeon).", "The learned potential PET-OMat, screening and relaxations of candidate slabs, 4 runs: from 4.2 min (at most 96 atoms, 1 face) to 21 min (at most 200 atoms, 10 faces) on 16 vCPUs (AMD EPYC), summing to 39 min.", "r²SCAN+U relaxation in a fixed cell, 9 runs (spin-polarised): from 82 s (44 atoms, 24 k-points, 7 steps) to 5.7 min (132 atoms, 6 k-points, cell with vacuum, 8 steps) on 16 vCPUs (AMD EPYC), summing to 29 min.", "r²SCAN+U single point, 12 runs (spin-polarised): from 22 s (44 atoms, 24 k-points) to 2.9 min (132 atoms, 6 k-points, cell with vacuum) on 16 vCPUs (AMD EPYC), summing to 17 min.", "r²SCAN+U single point with band energies, 4 runs (spin-polarised): from 13 s (44 atoms, 12 k-points, bands at 1 k-point) to 8.6 min (132 atoms, 6 k-points, bands at 17 k-points, cell with vacuum) on 16 vCPUs (AMD EPYC), summing to 24 min.", "HSE06 single point with band energies (44 atoms, 12 k-points, bands at 2 k-points, spin-polarised): 76 s on 16 vCPUs (AMD EPYC).", "HSE06 single point, 3 runs (88 atoms, 4 k-points, spin-polarised, cell with vacuum): 78 min to 2.2 h each on 32 vCPUs, summing to 4.8 h.", "Together these used 184 vCPU-hours.", "These runs were for 3 cuts of its faces together."]}}